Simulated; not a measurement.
{"formula": "C7H8N6O2S", "space_group": "P-1", "property": "band gap", "method": {"name": "HSE06, without phonons or spin–orbit coupling, but for the values that name the coupling", "program": "dft", "known_error": ""}, "notes": ["Coordinates of k are in the reciprocal axes of the conventional cell."], "caution": "The crystal's structure or ground state is in some doubt; see the notes after the results.", "values": {"band_gap_eV": 2.88, "gap_type": "indirect", "valence_top_at": "zone-boundary point k = (0.5, 0, 0)", "conduction_bottom_at": "zone-boundary point k = (0.5, −0.5, 0.5)", "least_direct_gap_eV": 2.92, "least_direct_gap_at": "zone-boundary point k = (0.5, −0.5, 0.5)", "band_gap_with_spin_orbit_eV": 2.89}, "structure": {"cell": {"a": 7.248, "b": 8.277, "c": 8.324, "alpha": 101.28, "beta": 95.31, "gamma": 102.84}, "sites": [["C", "2i", 0.0114, 0.2242, 0.4032], ["C", "2i", 0.1982, 0.3462, 0.4057], ["C", "2i", 0.2051, 0.5003, 0.1762], ["C", "2i", 0.256, 0.4667, 0.0205], ["C", "2i", 0.2693, 0.0038, 0.6318], ["C", "2i", 0.3044, 0.2628, 0.1253], ["C", "2i", 0.3654, 0.1107, 0.1544], ["H", "2i", 0.1507, 0.6002, 0.2446], ["H", "2i", 0.1939, 0.469, 0.4797], ["H", "2i", 0.3165, 0.3054, 0.4631], ["H", "2i", 0.2801, -0.0039, 0.0679], ["H", "2i", 0.3537, 0.0933, 0.2798], ["H", "2i", 0.4042, 0.2348, 0.7747], ["H", "2i", 0.5148, 0.1244, 0.1359], ["H", "2i", 0.4701, 0.851, 0.3834], ["O", "2i", 0.2054, 0.7037, 0.944], ["O", "2i", 0.3004, 0.5195, 0.7672], ["N", "2i", 0.1111, 0.7405, 0.5001], ["N", "2i", 0.2362, 0.3689, 0.2413], ["N", "2i", 0.2538, 0.569, 0.9033], ["N", "2i", 0.2706, 0.8684, 0.5172], ["N", "2i", 0.3161, 0.3208, 0.989], ["N", "2i", 0.4084, 0.1467, 0.6716], ["S", "2i", 0.0616, 0.9789, 0.7247]], "relaxed_in": "r²SCAN+rVV10", "starting_structure": "a measured one from the Crystallography Open Database"}, "ground_state": {"method": "r²SCAN+rVV10", "program": "dft", "energy_above_hull_meV_per_atom": 335, "band_gap_eV": 1.98, "magnetic_order": "none"}, "notes_on_the_results": {"notes": ["The gap with spin–orbit coupling is HSE06's, plus the 0.01 eV that the coupling adds to the gap in r²SCAN on this structure.", "The remaining notes are on the crystal's structure and ground state.", "Its volume ends 7% smaller and its cell's a ends 7% shorter than in the measured structure from which it began. The calculation leaves out thermal and zero-point expansion."]}, "run_times": {"this_property": ["HSE06 single point with band energies (48 atoms, 24 k-points, bands at 4 k-points): 31 s on 32 vCPUs (AMD EPYC).", "r²SCAN single point, 2 runs (48 atoms): 7 s (24 k-points) and 17 s (96 k-points) on 16 vCPUs (AMD EPYC).", "r²SCAN single point with band energies, 2 runs (48 atoms, 24 k-points): 19 s (bands at 60 k-points) and 20 s (bands at 108 k-points) on 16 vCPUs (AMD EPYC).", "r²SCAN+SOC single point with band energies (48 atoms, 24 k-points, with a search for the band edges over many further k-points): 21 s on 16 vCPUs (AMD EPYC).", "Together these used 39 vCPU-minutes.", "Of these, the runs added for a study of the band edges with spin–orbit coupling (methods run: r²SCAN, r²SCAN+SOC) used 22 vCPU-minutes.", "A calculation may also rest on runs that weren't added for it."]}}